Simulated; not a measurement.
{"material": "amorphous Ge₂Sb₂Se₅", "nominal_atomic_percent": {"Ge": 22.22, "Sb": 22.22, "Se": 55.56}, "how_its_cells_were_made": "A learned potential (a NEP) cooled 6 melts of about 99 atoms (starting temperature 1200 K) at 0.7 K/ps, under 0.3 GPa, and another, PET-MAD, annealed them. VASP, in r²SCAN+rVV10 without spin, then relaxed each glass's atoms and volume at 0 K. The melts were cooled under a load, which was chosen to bring six trial glasses near their measured densities. So fast a quench leaves more disorder than a real glass has, and the composition may really crystallise or unmix.", "cell": "Number 5 of 6. One cell's values scatter about the glass's.", "atoms_in_the_cell": {"Ge": 22, "Sb": 22, "Se": 55}, "structure": {"method": "A learned potential's quench, last relaxed in r²SCAN+rVV10 by our DFT code.", "cubic_cell_side_angstrom": 14.292, "positions_angstrom": {"Ge": [[3.62, 9.6, 3.13], [1.17, 12.14, 8.21], [0.72, 11.19, 11.71], [5.46, 7.05, 0.8], [12.57, 5.69, 10.63], [11.63, 12.7, 12.89], [3.54, 3.19, 11.63], [0.49, 6.94, 2.28], [9.13, 5.57, 4.09], [4.12, 13.37, 8.61], [2.83, 1.62, 2.79], [9.43, 12.72, 4.04], [7.89, 8.86, 7.83], [10.87, 4.13, 9.47], [9.98, 2.0, 4.39], [9.29, 10.04, 6.19], [8.62, 1.42, 10.81], [6.76, 3.64, 13.77], [12.32, 12.16, 6.55], [9.51, 9.34, 3.78], [3.46, 1.21, 6.0], [5.22, 5.11, 12.26]], "Sb": [[1.46, 13.23, 0.15], [3.5, 4.75, 5.0], [0.52, 5.17, 12.01], [1.58, 4.62, 8.16], [8.27, 10.18, 11.4], [8.69, 12.62, 0.36], [11.62, 6.25, 0.08], [11.39, 1.15, 7.42], [10.39, 2.42, 13.56], [12.08, 12.26, 3.79], [0.69, 3.31, 2.71], [1.19, 2.8, 10.4], [4.88, 9.87, 12.89], [0.2, 8.15, 5.4], [4.85, 8.51, 10.21], [11.36, 9.47, 9.5], [14.28, 1.06, 13.32], [5.75, 1.47, 9.23], [2.22, 2.82, 13.94], [1.14, 8.37, 9.13], [7.98, 5.4, 7.21], [4.7, 12.77, 3.91]], "Se": [[11.02, 13.6, 0.85], [8.2, 0.78, 13.05], [13.22, 6.98, 8.65], [4.76, 2.39, 3.98], [13.7, 11.43, 13.72], [13.94, 0.65, 1.59], [7.18, 4.47, 4.87], [7.78, 14.09, 9.33], [13.31, 6.2, 3.95], [8.73, 7.39, 2.62], [8.1, 11.09, 2.82], [1.04, 8.85, 11.67], [6.39, 6.46, 10.63], [2.28, 13.95, 4.13], [6.42, 7.44, 6.7], [9.85, 11.59, 9.83], [4.07, 4.08, 7.52], [4.76, 1.14, 11.6], [3.76, 6.71, 13.44], [10.17, 6.33, 6.06], [4.1, 10.62, 5.2], [3.21, 11.04, 8.63], [6.51, 10.32, 9.12], [3.93, 11.24, 1.55], [12.11, 1.02, 4.86], [1.13, 9.21, 3.08], [13.88, 7.62, 0.25], [5.32, 13.73, 6.42], [10.38, 3.86, 2.94], [0.38, 11.45, 6.11], [8.47, 0.49, 3.28], [9.07, 4.57, 13.17], [12.64, 3.36, 7.91], [3.7, 0.9, 0.65], [6.51, 11.89, 12.3], [1.32, 3.28, 5.3], [7.48, 3.36, 10.12], [11.59, 9.74, 6.85], [11.41, 7.34, 12.02], [11.0, 1.91, 10.91], [1.85, 0.11, 8.16], [9.36, 7.71, 9.31], [10.05, 10.72, 13.51], [2.4, 6.27, 10.03], [12.85, 4.05, 13.76], [11.71, 9.74, 3.07], [2.3, 5.43, 2.18], [13.67, 11.89, 9.82], [8.75, 12.36, 6.29], [2.37, 7.21, 6.24], [6.34, 4.99, 1.49], [4.83, 7.61, 3.06], [6.89, 8.68, 14.16], [9.13, 2.25, 6.58], [2.68, 12.4, 12.02]]}}, "density": {"method": "The volume that VASP's r²SCAN+rVV10 gave after the learned potential's quench.", "known_error": "It was about 4% under the measured density in 32 chalcogenide glasses and films.", "g_per_cm3": 4.9}, "thermal_conductivity": {"method": "Calculated by the harmonic theory of Allen and Feldman, in r²SCAN+rVV10 without spin, by our plane-wave PAW DFT code. That relaxed the cell's atoms again at its volume, to 0.003 eV/Å, and found its force constants by perturbation theory, at 300 eV and Γ. They were interpolated to 4×4×4 wavevectors, with the long-ranged forces of the Born charges. A mode's diffusivity sums its couplings to the others by the heat flux, and we gave that sum's delta function a Gaussian's standard deviation of 0.38 meV, which is four spacings of the lower half of the modes. The modes have Bose–Einstein statistics, and the structure is frozen at every temperature. Anharmonicity, the long free paths of sound waves, any electrons' heat and a film's interfaces are left out.", "known_error": "It usually reads low, and it failed its check on changes. For about 35 chalcogenide glasses and films at room temperature, it gave a median of about 0.75 of the measured value, and 0.6 to 1.15 for eight in ten. Most bulk selenides read about 0.7, as did Ge₂Sb₂Te₅, the best-measured film, while one laboratory's films and two Te-rich glasses mostly read high. It followed the changes among bulk Ge–Ga–Se glasses, but among like tellurides it did worse than assuming none. Other temperatures are unchecked, and many such glasses soften or crystallise below 600 K.", "at_300_k_w_per_m_k": 0.154, "along_x_y_and_z_at_300_k_w_per_m_k": [0.118, 0.177, 0.166], "by_temperature_w_per_m_k": {"100 K": 0.138, "150 K": 0.147, "200 K": 0.151, "250 K": 0.153, "300 K": 0.154, "400 K": 0.155, "500 K": 0.155, "600 K": 0.156}}, "dielectric_response": {"method": "Perturbation theory in r²SCAN+rVV10 by our DFT code, on one shifted k-point, with the ions' part from the harmonic modes at Γ. One soft mode can dominate that part in a cell.", "known_error": "These weren't checked against measurements, and defect levels in a quenched cell's gap can inflate them. In 99 chalcogenide cells the electronic constant was a median 6% above that of a method in VASP, and the static one 9%. In this cell, the program warned that the k-points may be too few for this response.", "electronic_dielectric_constant": 9.88, "static_dielectric_constant": 20.6, "mean_born_charges_e": {"Ge": 2.09, "Sb": 2.58, "Se": -1.87}}, "run_times": ["r²SCAN+rVV10 relaxation, perturbation theory with a field and Allen–Feldman sums in our DFT code (99 atoms): 1,077 s on 16 vCPUs (AMD EPYC)."]}